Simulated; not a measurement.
{"formula": "AgBS2", "space_group": "I-42d", "property": "lattice thermal conductivity", "of": {"temperature_K": 300}, "method": {"name": "the phonons' Boltzmann equation with three-phonon, four-phonon and isotope scattering, and wave-like tunnelling between branches, on forces from r²SCAN", "program": "The DFT code, phono3py 4.13 and FourPhonon 1.3, with our own scripts for the force constants", "known_error": "In our test of r²SCAN near 300 K on 44 crystals that are bonded in three dimensions, it lay typically 13% above single crystals' measured values and 50% above polycrystals', and one in ten was off by a factor of 2."}, "notes": ["The crystal is taken as perfectly ordered, and any mixing of its elements on one kind of site, as in a solid solution, would usually lower the conductivity, and greatly if their masses differ widely.", "The conductivity is a mean over directions, for the perfect lattice as it is at 0 K, whether or not that survives to this temperature.", "The force constants were fitted to the forces in 140 randomly displaced supercells, with Born charges found by perturbation theory with r²SCAN.", "The strongest bonds set the cubic forces' share, which says little of a loosely held atom.", "The carriers' medians are weighted by the heat that each mode carries, and that of the free path needn't be the product of the other two. These medians follow whichever modes still carry the heat, so more scattering can raise them.", "Branches are counted from the lowest at each wavevector.", "The phonons' mesh has 1,134 wavevectors, and a listed mode's share of the heat is that of all its equivalent wavevectors together. The modes nearest Γ also stand for the longer waves that the mesh misses, so their shares, and those of the lowest frequencies, depend on the mesh. The four-phonon rates are sampled at random, so the lifetime and share of a mode that is scattered mostly that way can be far off.", "Tunnelling between branches is in the conductivity, and is left out of the shares of the heat and of the medians.", "The grains' walls are taken to scatter every phonon. The values by axis within one grain have the bulk crystal's tunnelling.", "Wavevectors q are in the reciprocal axes of the conventional cell.", "The remaining notes are on the crystal's structure and ground state.", "r²SCAN puts Cu's and Ag's filled d levels too high, so such a compound's gap is typically 0.6 to 1.1 eV too narrow, and can close."], "values": {"conductivity_W_per_m_K": 2.7, "conductivity_by_axis_W_per_m_K": {"a": 2.9, "b": 2.9, "c": 2.4}, "isotopically_pure_conductivity_W_per_m_K": 2.8, "conductivity_in_100_nm_grains_W_per_m_K": 2.3, "conductivity_by_axis_within_one_100_nm_grain_W_per_m_K": {"a": 2.4, "b": 2.4, "c": 2.1}, "frequency_below_which_heat_is_carried_in_100_nm_grains_cm-1": {"50%": 63, "90%": 329}, "percent_of_heat_by_the_lowest_three_branches_in_100_nm_grains": 46, "lattice_thermal_diffusivity_mm2_per_s": 1.3, "isochoric_heat_capacity_MJ_per_m3_K": 2.08, "heat_carriers": {"median_free_path_nm": 7.3, "median_speed_km_per_s": 2.0, "median_lifetime_ps": 6.3, "percent_of_heat_capacity_that_carries_half_the_heat": 5.4}, "frequency_below_which_heat_is_carried_cm-1": {"50%": 54, "90%": 317}, "percent_of_heat_by_frequency_cm-1": {"0 to 50": 42, "50 to 100": 21, "100 to 150": 1, "150 to 200": 11, "200 to 250": 5, "250 to 300": 7, "300 to 350": 6, "350 to 400": 2, "over 400": 4}, "percent_of_heat_by_branch": {"1": 16, "2": 21, "3": 14, "4": 3, "5": 6, "6": 3, "7 to 24": 37}, "modes_that_carry_the_most_heat": [{"branch": 3, "at": "q = (1/9, 0, 0)", "equivalent_wavevectors": 4, "frequency_cm-1": 37, "speed_km_per_s": 5.0, "lifetime_ps": 17, "percent_of_heat": 4.0}, {"branch": 2, "at": "q = (1/9, 0, 0)", "equivalent_wavevectors": 4, "frequency_cm-1": 20, "speed_km_per_s": 2.9, "lifetime_ps": 46, "percent_of_heat": 3.6}, {"branch": 3, "at": "q = (0, 0, 1/7)", "equivalent_wavevectors": 2, "frequency_cm-1": 26, "speed_km_per_s": 4.4, "lifetime_ps": 35, "percent_of_heat": 2.4}, {"branch": 5, "at": "q = (1/9, 1/9, 0)", "equivalent_wavevectors": 4, "frequency_cm-1": 54, "speed_km_per_s": 3.9, "lifetime_ps": 18, "percent_of_heat": 2.1}, {"branch": 1, "at": "q = (1/9, 0, 1/7)", "equivalent_wavevectors": 8, "frequency_cm-1": 19, "speed_km_per_s": 2.0, "lifetime_ps": 30, "percent_of_heat": 1.7}, {"branch": 2, "at": "q = (2/9, 1/9, 1/7)", "equivalent_wavevectors": 16, "frequency_cm-1": 40, "speed_km_per_s": 2.0, "lifetime_ps": 17, "percent_of_heat": 1.5}, {"branch": 2, "at": "q = (2/9, 0, 0)", "equivalent_wavevectors": 4, "frequency_cm-1": 38, "speed_km_per_s": 2.3, "lifetime_ps": 44, "percent_of_heat": 1.4}, {"branch": 5, "at": "q = (1/9, 1/9, 1/7)", "equivalent_wavevectors": 8, "frequency_cm-1": 61, "speed_km_per_s": 3.0, "lifetime_ps": 9.6, "percent_of_heat": 1.2}], "heat_capacity_weighted_anharmonic_linewidth_percent_of_frequency": 2.8, "cubic_forces_at_classical_thermal_displacements_percent_of_harmonic": 17, "four_phonon_percent_of_heat_carrying_phonons_scattering": 24, "tunnelling_percent_of_conductivity": 11}, "structure": {"cell": {"a": 5.499, "c": 8.539}, "sites": [["Ag", "4a", 0, 0, 0], ["B", "4b", 0, 0, 0.5], ["S", "8d", 0.3397, 0.25, 0.125]], "relaxed_in": "r²SCAN", "starting_structure": "a calculated one from the Alexandria database"}, "ground_state": {"method": "r²SCAN", "program": "dft", "energy_above_hull_meV_per_atom": 44, "magnetic_order": "none"}, "notes_on_the_results": {"notes": ["The conductivity would be 39% higher without four-phonon scattering, and 2% lower in the relaxation-time approximation.", "Our own correction for the longest sound waves, which phono3py's mesh samples poorly, gives 7% of the conductivity.", "Tunnelling isn't calculated again for the mean values without four-phonon scattering, with one isotope of each element and in grains, but is held at 0.29 W/(m K).", "By the fitted force constants, the lowest optical mode at Γ is 45 cm⁻¹, moving the atoms mostly perpendicular to c, with 85% of its kinetic energy on Ag and 15% on S; and the lowest mode of the waves that double the cell, at q = (1/2, 0, 1/2), is 39 cm⁻¹, with 77% of its kinetic energy on Ag and 20% on S. Under 40 cm⁻¹ the fit can be off by tens of cm⁻¹, and can hide a weak instability.", "A separate calculation of its harmonic spectrum, by frozen waves, found no imaginary mode at its own wavevectors.", "The remaining notes are on the crystal's structure and ground state.", "The crystal lies 44 meV per atom above another structure of this formula, one built by analogy with a form of NaBS₂, in space group R3c."]}, "run_times": {"this_property": ["Drawing of randomly displaced supercells: 1 s on 4 vCPUs (Intel Xeon).", "r²SCAN single point, 44 runs: from 7 s (32 atoms, 18 k-points) to 20 s (40 atoms, 12 k-points) on 16 vCPUs, summing to 7.9 min.", "r²SCAN single point, 100 runs: from 10 s (24 atoms, 12 k-points) to 26 s (32 atoms, 12 k-points) on 4 vCPUs (AMD EPYC), summing to 29 min.", "r²SCAN DFPT permittivity and Born charges with their ground state (8 atoms, 5×5×5 k-mesh, further k-points of its own for the field's response): 19 s on 4 vCPUs (AMD EPYC).", "phono3py and FourPhonon, phonon Boltzmann transport with three-phonon scattering and randomly sampled four-phonon processes, after a fit of force constants to given forces (8 atoms, 1,134 three-phonon q-points): 5.0 min on 16 vCPUs (AMD EPYC).", "Together these used 5.4 vCPU-hours."]}}